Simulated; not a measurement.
{"formula": "Fe2(SeO3)3", "space_group": "P6_3/m", "property": "relaxed structure and ground state", "method": {"name": "optB88-vdW", "program": "VASP 6.6.1", "in_general": "The crystal is relaxed with density functional theory in VASP, a plane-wave PAW code, using optB88-vdW, a nonlocal van der Waals functional, with spin. DFT starts from a learned potential's guess (PET-MAD or PET-OMat) where that lies near the starting structure, and from the starting structure too where the guess goes far. A few collinear magnetic orders are tried wherever a moment survives, and the relaxation keeps the starting symmetry unless such an order lowers it. All this is at 0 K, for perfectly ordered crystals, without zero-point energy, spin–orbit coupling or a Hubbard U. VASP gives the energies, forces and stresses, and our own optimiser moves the atoms and the cell, with the stress corrected for the finite cutoff.", "caveats": ["This functional's exchange is a GGA's, which makes a magnetic insulator's gap far too narrow, or closes it. In our test rev-vdW-DF2 gave NiCl₂ 1.0 eV, where HSE06 gave 4.2."]}, "notes": ["This functional's exchange is a GGA's, which makes a magnetic insulator's gap far too narrow, or closes it. In our test rev-vdW-DF2 gave NiCl₂ 1.0 eV, where HSE06 gave 4.2."], "values": {"volume_Å3_per_atom": 14.21, "density_g_per_cm3": 4.11, "formation_energy_eV_per_atom": -1.04, "band_gap_eV": 1.08, "least_direct_gap_eV": 1.11, "magnetic_order": "antiferromagnetic", "net_spin_moment_μB_per_formula_unit": 0.0, "largest_atomic_spin_moment_μB": 3.63}, "structure": {"cell": {"a": 7.876, "c": 7.404}, "sites": [["Fe", "4f", "1/3", "2/3", 0.0456], ["Se", "6h", 0.3009, 0.0334, 0.25], ["O", "6h", 0.1154, 0.5238, 0.25], ["O", "12i", 0.188, 0.7736, 0.5696]], "relaxed_in": "optB88-vdW", "starting_structure": "a measured one from the Crystallography Open Database", "before_relaxation": {"space_group": "P6_3/m", "cell": {"a": 7.872, "c": 7.326}, "sites": [["Fe", "4f", "1/3", "2/3", 0.0461], ["Se", "6h", 0.3037, 0.0338, 0.25], ["O", "6h", 0.1197, 0.5204, 0.25], ["O", "12i", 0.1794, 0.7627, 0.5707]]}}, "measured": ["Measured at an unlisted temperature: a = 7.872 Å and c = 7.326 Å (Kovrugin et al., The Journal of Physical Chemistry C, 2016; COD 1542288). The relaxed volume is 1.2% larger. In the measured cell, the relaxed fractional coordinates put every atom within 0.08 Å of its measured place."], "notes_on_the_results": {"notes": ["Relaxed Fe₂(SeO₃)₃: space group P6_3/m, 28 atoms in the primitive cell, 14.21 Å³ per atom, 4.11 g/cm³", "Neighbours: Fe has 6 O (3 at 1.93 and 3 at 2.14 Å) [FeO₆ octahedron, uneven bonds, angles 75 to 102°]. Se has 3 O (2 at 1.73 and 1 at 1.76 Å) [SeO₃ trigonal pyramid]. O1 has 1 Se at 1.76 Å and 2 Fe at 2.14 Å. O2 has 1 Se at 1.73 Å and 1 Fe at 1.93 Å (Se–O–Fe 141°). The shortest Fe–Fe distance is 3.03 Å.", "Formation energy: −1.040 eV per atom, from ferromagnetic bcc Fe (space group Im-3m), trigonal Se (space group P3_121) and O₂ molecules.", "Magnetism: antiferromagnetic, with no net moment. Spins are opposed in all of the Fe–Fe pairs at 3.03 Å and in all at 4.38 Å. The spins form alternating (111) layers, 1.7 Å apart. The moments within atomic spheres, whose radii are about 0.4 of each atom's shortest bond and so grow with it, are Fe ±3.63, O2 ±0.11 μB.", "This is the lowest state found from ten collinear starts. On the structure relaxed from parallel spins, rougher runs with fewer k-points give the states these energies in meV per Fe, by the share of Fe–Fe pairs that are opposed: this order (all at 3.03 Å and none at 4.60 Å), −74; all at 3.03 Å and 1/3 at 4.60 Å, −68; all at 3.03 Å and 2/3 at 4.60 Å, −63; all at 3.03 Å and all at 4.60 Å, −58; parallel, 0. With each relaxed and with the full k-points, this state lies 76 meV per Fe below parallel spins. The list leaves out further states, from −44 up.", "Band gap (optB88-vdW): 1.08 eV, indirect, from a point near k = (0.33, 0.33, 0.11) to Γ. The least direct gap is 1.11 eV, at a point near k = (0.33, 0.33, 0.22). Here k is in the reciprocal axes of the conventional cell."]}, "run_times": {"this_calculation": ["The learned potential PET-OMat, first guess at the structure, which DFT may not use (28 atoms): 10 s on 4 vCPUs (AMD EPYC).", "VASP, optB88-vdW single point, 15 runs: from 64 s (28 atoms, 3×3×3 k-mesh, light settings) to 16 min (56 atoms, 24 k-points, spin-polarised, light settings) on 32 vCPUs, summing to 1.7 h.", "The learned potential PET-OMat, finite-difference Hessian to precondition DFT's relaxation, 4 runs (28 atoms): 9 to 12 s each on 4 vCPUs, summing to 43 s.", "VASP, optB88-vdW relaxation, 4 runs (28 atoms): from 6.0 min (3×3×3 k-mesh, spin-polarised, 3 steps) to 19 min (36 k-points, 10 steps) on 32 vCPUs, summing to 45 min.", "VASP, optB88-vdW single point with band energies (28 atoms, 4×4×4 k-mesh, bands at 124 k-points, spin-polarised): 53 min on 32 vCPUs (AMD EPYC).", "Together these used 106 vCPU-hours."]}}